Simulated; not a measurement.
{"formula": "Ti2Zn5Ge", "space_group": "Pbam", "property": "Bader charges", "method": {"name": "r²SCAN, with Bader's analysis of the density", "program": "our DFT code", "known_error": "In our tests on over 100 crystals, our DFT code's and VASP's mean charges of an element differed by 0.01 e in the median, and by about 0.3 e at most, in perchlorates, where our DFT code's match a calculation with all the electrons."}, "notes": ["A Bader charge is not an oxidation state: in a salt it's usually smaller, and in an alloy it also counts how the atoms share the space.", "Our own script averages the atoms' charges, and gives any maximum of the density on a bond between two like atoms of a non-metal or metalloid to those atoms.", "Electrons between the atoms, as in an electride, count as an atom's unless the density has a maximum there."], "structure": {"cell": {"a": 5.533, "b": 11.059, "c": 3.815}, "sites": [["Ti", "4g", 0.2255, 0.3835, 0], ["Zn", "2b", 0, 0, 0.5], ["Zn", "4g", 0.2221, 0.135, 0], ["Zn", "4h", 0.0212, 0.7552, 0.5], ["Ge", "2d", 0, 0.5, 0.5]], "relaxed_in": "r²SCAN", "starting_structure": "a calculated one from the Alexandria database"}, "values": {"mean_charges_e": {"Ti": 1.25, "Zn": -0.31, "Ge": -0.96}, "mean_basin_volumes_Å3": {"Ti": 10.8, "Zn": 15.1, "Ge": 19.4}}, "ground_state": {"method": "r²SCAN", "program": "our DFT code", "energy_above_hull_meV_per_atom": 0, "magnetic_order": "none"}, "run_times": {"this_property": ["Our DFT code, r²SCAN single point with Bader charges (16 atoms, 420 k-points): 26 s on 16 vCPUs (AMD EPYC)."]}}